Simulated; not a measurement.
{"formula": "Zn2Ge3O8", "space_group": "P4_332", "property": "surface energy and band edges", "of": {"face": "(1 1 0)", "termination": "half a plane of Ge2O4, with 2 O at 0.28 Å beneath it as cut"}, "method": {"name": "r²SCAN on a slab, with HSE06 for the band edges that are marked so", "program": "dft", "known_error": "In our tests on ten faces, ionisation energies were on average 0.4 eV off in HSE06 and 0.8 in r²SCAN, and up to 1.1 and 1.7 too low (MgO), and seven faces' affinities 0.3 and 0.4 eV off on average, and up to 0.9 and 1.2; the surface energy is untested."}, "notes": ["The band edges are the crystal's own, and leave out the face's states in the gap.", "The cut leaves half of one plane on each side, and a face that ends in a whole plane can have very different values.", "The cut breaks 6.3 Ge–O (1.82 to 1.98 Å) and 6.3 Zn–O (1.94 Å) bonds per nm², for the two new faces together.", "The slab is bare and stoichiometric. A learned potential (PET-OMat) chose its cut and starting positions, from which r²SCAN relaxed it, with its middle held. A reconstruction may have been missed.", "The remaining notes are on the crystal's structure and ground state.", "The gap in r²SCAN is typically 20 to 30% too narrow, by our tests."], "structure": {"cell": {"a": 8.217}, "sites": [["Zn", "8c", 0.0026, 0.0026, 0.0026], ["Ge", "12d", 0.125, 0.3714, 0.8786], ["O", "8c", 0.3877, 0.3877, 0.3877], ["O", "24e", 0.0986, 0.1394, 0.3959]], "relaxed_in": "r²SCAN", "starting_structure": "a calculated one from the Materials Project", "slab": {"atoms": 156, "thickness_A": 17.4, "surface_cell": {"a": 8.22, "b": 11.62, "gamma": 90.0}}}, "values": {"surface_energy_J_per_m2": 1.32, "ionisation_energy_eV": 8.34, "electron_affinity_eV": 5.0, "ionisation_energy_hse06_eV": 9.2, "electron_affinity_hse06_eV": 4.62, "gap_at_face_eV": 2.3, "filled_surface_states_above_valence_top_eV": 1.05, "tensile_surface_stress_averaged_over_directions_N_per_m": -0.6, "outer_atoms_move_out_from_slab_middle_A": {"O": {"least": 0.19, "greatest": 0.34}, "Ge": -0.18}}, "ground_state": {"method": "r²SCAN", "program": "dft", "energy_above_hull_meV_per_atom": 5, "magnetic_order": "none"}, "notes_on_the_results": {"notes": ["Another cut of this face gives 1.25 J/m²."]}, "run_times": {"this_property": ["The learned potential PET-OMat, first guess at the structure, which DFT may not use (52 atoms): 8 s on 4 vCPUs (Intel Xeon).", "The learned potential PET-OMat, screening and relaxations of candidate slabs, 5 runs: from 8 s (at most 128 atoms) to 4.8 min (at most 128 atoms, 1 face) on 16 vCPUs, summing to 16 min.", "r²SCAN relaxation in a fixed cell, 12 runs (cell with vacuum): from 44 s (104 atoms, 4 k-points, 6 steps) to 3.3 min (156 atoms, 4 k-points, 6 steps) on 16 vCPUs, summing to 20 min.", "r²SCAN single point, 18 runs (cell with vacuum): from 26 s (104 atoms, 4 k-points) to 5.4 min (260 atoms, 6 k-points) on 16 vCPUs (AMD EPYC), summing to 27 min.", "r²SCAN single point, 3 runs (52 atoms): from 26 s (3×3×3 k-mesh) to 73 s (42 k-points) on 4 vCPUs (AMD EPYC), summing to 2.6 min.", "r²SCAN single point with band energies, 6 runs (cell with vacuum): from 2.6 min (156 atoms, 6 k-points, bands at 14 k-points) to 12 min (260 atoms, 6 k-points, bands at 10 k-points) on 16 vCPUs (AMD EPYC), summing to 37 min.", "r²SCAN single point with band energies (52 atoms, 3×3×3 k-mesh, bands at 1 k-point): 26 s on 4 vCPUs (AMD EPYC).", "HSE06 single point with band energies (52 atoms, 3×3×3 k-mesh, bands at 1 k-point): 52 s on 32 vCPUs (AMD EPYC).", "HSE06 single point, 6 runs (cell with vacuum): from 20 min (104 atoms, 4 k-points) to 8.4 h (156 atoms, 2 k-points) on 32 vCPUs, summing to 13 h.", "Together these used 454 vCPU-hours.", "These runs were for 6 cuts of its faces together."]}}